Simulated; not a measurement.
{"what": "The least recoil energy that knocks HfF off a surface, as in sputtering and in the ion step of plasma atomic layer etching", "surface": "a rearranged form of amorphous HfO₂ with F, then modified (added HF: 8 in the cell, or 6.7 per nm²)", "kick": "It's given to the group HfF, led by its Hf, with ligands that it shared with its neighbours, along the outward normal. All its atoms get the same velocity, whereas a real collision usually hits one. Of a recoil of the Hf alone, only 90% would be the motion of the group as a whole, so its threshold could be quite different.", "series": "Other records change the material, its ending, the modifier, its coverage, the kicked atoms or the angle.", "method": "Born–Oppenheimer molecular dynamics in plane-wave PAW DFT, with r²SCAN in VASP, a cutoff of 400 eV and no dipole correction. It has Γ alone, Gaussian smearing of 0.08 eV, whose free energy it follows, and the PAW files F, H, Hf_pv and O.", "search": "The kicked atoms are given one common velocity, and the rest start still, at 0 K. Velocity Verlet moves them on VASP's forces, with no thermostat and a time step that keeps each move under about 0.1 Å. As bonds stretch, the electrons are solved again from spin-polarised starts, and a lower state is taken. A trial near the threshold then goes back to about where that state became the lower. The energy that it still gains is added to the outward motion of the kicked atoms and their ligands. A trial ends once the leading atom has turned back, or has come clear, with whatever it carries, by 2.5 Å more than the covalent radii's sum and at least 4 Å, or by 0.8 Å less once it's over the whole slab and pulled by under 0.2 eV/Å. One that does neither in 1.6 ps or 700 steps, or that nears the slab's next image, counts as not leaving. One that is clear counts as leaving if it has energy to spare. That is its kinetic energy along the normal, less the binding that remains and the numerical drift of the total energy, of which a hot molecule, or one with atoms that weren't kicked, is charged only its rise's share. The binding comes from the slab and the fragment calculated apart, each neutral and as it stands. Kicks are tried until one that takes it off and one that doesn't lie within 6%. That assumes that a stronger kick never does less, which can fail where the atom runs into others or can take them with it. Where that seemed likely, a weaker kick was tried too.", "limits": "This is one site and one direction, and counts only the first flight. What leaves is taken to be neutral, and the electrons stay in their lowest state that was found. Their total spin is free to change, which a real flight may be too quick for, and would then cost more. There are no vibrations, which would spread the threshold, and no spin–orbit coupling, which would lower it for a heavy open-shell atom. It isn't the ion energy at which sputtering begins, since an ion passes on only part of its energy, and that has to be turned outwards.", "check_against_measurements": "Three thresholds in r²SCAN were checked against electron-beam damage. A threshold's largest part is the energy to free an atom, which was checked by 24 elements' cohesive energies, without zero-point or spin–orbit terms. In r²SCAN those are a mean of 0.36 eV (6%) off, and the differences between elements 0.51 eV (25%), of which 94% have the right sign. The three thresholds meet the marks that were set beforehand, and those differences miss theirs, of 20%. Neither check has a surface of this sort, so it's unchecked.", "slab": "Hf₂₈F₁₆H₁₄O₅₅, over 119 Å². The slab was cut from a glass that the learned potential PET-MAD-S 1.6 quenched from the melt, and that r²SCAN+rVV10 relaxed to zero stress. Its lower part is held, and carries three split water molecules. That potential placed the water, and annealed the slab, and r²SCAN+rVV10 then chose among several forms. The top's F atoms took the places of the hydroxyls from four split water molecules. This is one patch of 1.2 nm² of one glass, whose sites differ from each other and from other patches'. All that, and any count in its name, describes the surface as it was first made. A further search with nothing added, on learned potentials and then in DFT, found a rearranged form, which is the start here. Its energy against the first, in eV a cell, is -0.29 in r²SCAN+rVV10, -0.28 in RPBE and -0.23 in rev-vdW-DF2. Back bonds broken: 5 Hf–F and 4 Hf–O. New ones: 3 Hf–O and 4 Hf–F. A real surface needn't have this form. The modified layer is the lowest, in r²SCAN+rVV10 in our DFT code, of those that learned potentials proposed after 10,737 trial structures. A plasma leaves a layer that is less ordered, and often thicker. Its lattice is r²SCAN+rVV10's, from our DFT code. Its free atoms were relaxed in r²SCAN in VASP, to a largest force of 0.02 eV/Å.", "threshold_in_r²SCAN": {"eV": 26.1, "between_eV": [25.45, 26.85], "found": "as the middle of those two kicks, to within 2.7%", "the_Hf_leaves_just_above_it_as": "HfFO(OH)(OH₂)"}, "the_kicked_atoms": {"about": "In r²SCAN, before the kick. Bonds are judged by distance, up to 1.25 times the covalent radii's sum, but none is counted between a compound's cations, and only one for an H on a non-metal. Bader's charges scatter by about 0.1 e between like atoms.", "kicked_mass_Da": 197.5, "depth_of_the_Hf_under_the_highest_atom_Å": 4.99, "bonds_to_the_rest_Å": {"Hf–O": [2.06, 2.06, 2.07, 2.1, 2.15, 2.25], "F–Hf": [2.29, 2.39]}, "bonds_within_the_group_Å": {"Hf–F": [2.12]}, "in_the_way": "Going straight, a kicked Hf would pass 1.77 Å from O 82. They're 3.38 Å apart at rest, and their covalent radii sum to 2.41. That atom is carried off too.", "Bader_charges_e": {"the_kicked_Hf": 2.6, "the_whole_group": 1.83, "mean_of_the_atoms_that_hold_it": {"Hf": 2.69, "O": -1.3}}, "the_slab's_gap_on_these_k_points_eV": 4.53}, "frozen_removal_energy": {"about": "The energy to take the kicked atoms far away with every atom frozen, theirs and the slab's, as single points on the r²SCAN structure. The slab and the free atoms are each neutral, and each the lowest that a few starting spins led to. The other methods start from r²SCAN's electronic states, and only rVV10 has long-range dispersion. Nothing relaxes, so it's more than a desorption energy.", "eV": {"r²SCAN": 21.14, "r²SCAN+rVV10": 21.63, "PBEsol": 20.82, "RPBE": 18.01, "HSE06": 21.1}, "the_methods": "agree that it costs energy", "spread_eV": 3.61, "spread_%_of_r²SCAN's": 17.1, "moments_in_r²SCAN_μB": {"free HfF": 1, "the slab that is left": 3.0}}, "trials_in_r²SCAN": [{"kick_eV": 24.12, "outcome": "the Hf turned back", "after_fs": 487, "steps_calculated": 608, "highest_rise_of_the_group's_centre_Å": 5.39, "drift_of_the_total_energy_%_of_the_kick": 11.4}, {"kick_eV": 25.45, "outcome": "the Hf turned back", "after_fs": 426, "steps_calculated": 523, "highest_rise_of_the_group's_centre_Å": 6.02, "drift_of_the_total_energy_%_of_the_kick": 9.2}, {"kick_eV": 26.85, "outcome": "HfFO(OH)(OH₂) leaves", "after_fs": 468, "steps_calculated": 600, "highest_rise_of_the_group's_centre_Å": 8.25, "binding_that_remains_eV": 0.03, "spare_eV": 0.98, "drift_of_the_total_energy_%_of_the_kick": 8.8}, {"kick_eV": 28.33, "outcome": "HfFO(OH)(OH₂) leaves", "after_fs": 305, "steps_calculated": 350, "highest_rise_of_the_group's_centre_Å": 7.39, "binding_that_remains_eV": 0.17, "spare_eV": 2.23, "drift_of_the_total_energy_%_of_the_kick": 6.3}, {"kick_eV": 29.89, "outcome": "HfFO(OH)(OH₂) leaves", "after_fs": 280, "steps_calculated": 311, "highest_rise_of_the_group's_centre_Å": 7.62, "binding_that_remains_eV": 0.15, "spare_eV": 3.79, "drift_of_the_total_energy_%_of_the_kick": 5.7}], "the_slowest_flight_that_left": {"about": "In r²SCAN, after the kick of 26.85 eV. The rise, the kinetic energy and the pull are along the normal, for the centre of mass of the kicked atoms with any ligands that hung on them, less any that have broken away. Their moment is that within the PAW spheres, which hold only part of it.", "columns": ["fs", "rise_Å", "kinetic_energy_eV", "the_cell's_potential_energy_eV", "pull_back_eV_per_Å", "moment_μB"], "rows": [[10.3, 0.52, 24.38, 2.35, 7.57, 0.0], [20.8, 1.01, 20.66, 5.12, 6.95, 0.0], [32.8, 1.53, 17.51, 7.07, 5.68, 0.0], [44.8, 2.0, 14.6, 8.71, 6.31, 0.0], [59.8, 2.54, 11.72, 10.04, 3.92, 0.0], [74.8, 3.03, 10.18, 10.7, 3.35, 0.0], [90.49, 3.5, 8.38, 11.97, 4.31, 0.0], [110.53, 4.03, 5.83, 14.98, 4.48, 0.0], [132.35, 4.52, 4.93, 16.4, 0.7, 0.0], [156.82, 5.01, 3.09, 16.84, 5.1, 0.0], [190.87, 5.5, 1.77, 17.05, 0.87, 0.0], [233.17, 6.0, 1.35, 18.37, 0.01, 0.0], [284.82, 6.5, 0.77, 18.49, -0.48, 0.0], [339.92, 7.0, 0.83, 18.34, -2.84, 0.0], [392.4, 7.5, 0.85, 18.73, -2.73, 0.0], [444.91, 8.0, 0.88, 19.51, -2.13, 0.0]], "hardest_pull_eV_per_Å": 7.87, "at_a_rise_of_Å": 0.66, "as_HfFO(OH)(OH₂)_comes_clear": {"angle_from_the_normal_deg": 28, "kinetic_energy_of_its_sideways_motion_eV": 0.39, "kinetic_energy_of_its_rotation_and_vibration_eV": 3.15, "kinetic_energy_of_the_slab_eV": 5.05, "largest_move_of_an_atom_of_the_slab_Å": 4.31}}, "tests_of_the_method": {"The frozen removal energy in r²SCAN on a shifted 2×2 mesh": {"eV": 21.12, "difference_eV": -0.01, "difference_%": -0.1}}, "structure": {"about": "In Å, with atoms counted from 0.", "cell": [[11.045, 0.0, 0.0], [-0.301, 10.819, 0.0], [0.0, 0.0, 26.9]], "symbols": ["O", "O", "O", "Hf", "Hf", "O", "O", "O", "Hf", "O", "Hf", "Hf", "O", "O", "O", "O", "O", "Hf", "O", "Hf", "Hf", "O", "O", "O", "O", "O", "O", "Hf", "O", "O", "Hf", "O", "Hf", "Hf", "O", "Hf", "O", "O", "O", "Hf", "O", "H", "H", "O", "H", "H", "O", "H", "H", "O", "Hf", "O", "O", "O", "O", "O", "Hf", "Hf", "O", "O", "Hf", "O", "O", "Hf", "O", "O", "O", "O", "Hf", "O", "Hf", "O", "Hf", "O", "O", "O", "O", "Hf", "Hf", "Hf", "Hf", "O", "O", "O", "Hf", "O", "O", "Hf", "O", "F", "F", "F", "F", "F", "F", "F", "H", "F", "F", "F", "H", "H", "F", "F", "F", "F", "H", "F", "H", "F", "H", "H", "H"], "positions": [[4.261, 1.958, 4.916], [9.528, 8.735, 4.066], [10.165, 4.413, 4.75], [1.026, 4.792, 4.981], [-0.088, 9.996, 4.558], [4.146, 7.474, 2.655], [6.901, 8.256, 4.61], [1.971, 3.436, 3.627], [3.057, 7.979, 4.209], [5.046, 4.194, 6.951], [2.333, 1.742, 4.914], [5.618, 2.347, 6.356], [9.872, 0.572, 5.287], [7.57, 2.533, 5.751], [1.544, 9.102, 3.87], [0.983, 5.385, 6.872], [2.018, 6.307, 4.3], [8.725, 8.243, 5.782], [9.403, 6.454, 6.39], [8.717, 4.309, 6.109], [5.617, 9.168, 6.042], [10.53, 9.066, 6.431], [4.279, 2.08, 8.061], [5.564, 0.263, 6.567], [1.72, 0.124, 5.932], [3.958, 7.954, 6.117], [6.887, 7.56, 6.973], [8.797, 1.012, 6.78], [7.66, 9.826, 6.836], [9.74, 2.813, 7.216], [-0.152, 6.857, 7.828], [7.726, 4.499, 7.956], [0.732, 10.249, 7.7], [0.517, 3.438, 7.92], [1.548, 3.061, 6.13], [6.206, 5.764, 7.69], [1.466, 8.172, 7.661], [6.846, 1.814, 8.203], [5.192, 9.052, 8.168], [3.387, 7.977, 8.179], [6.962, 5.309, 5.578], [6.879, 6.044, 4.958], [6.892, 8.544, 3.691], [1.034, 0.885, 3.479], [0.503, 1.544, 3.021], [2.618, 3.776, 3.006], [4.565, 9.685, 4.312], [4.377, 10.627, 4.22], [3.936, 6.808, 2.0], [4.19, 6.137, 8.408], [4.096, 3.921, 8.854], [9.427, 8.095, 8.714], [9.913, 0.18, 8.261], [10.413, 5.117, 8.736], [5.929, 4.472, 9.663], [2.76, 10.165, 8.53], [5.197, 0.3, 8.629], [7.408, 8.785, 8.766], [0.939, 1.466, 8.307], [3.877, 3.026, 10.75], [7.516, 3.15, 9.507], [-0.052, 3.109, 10.147], [0.384, 7.015, 10.257], [5.081, 6.825, 13.296], [6.928, 6.902, 9.347], [0.355, 9.887, 9.751], [4.296, 0.429, 10.418], [6.541, 10.491, 9.652], [10.708, 1.081, 9.931], [8.393, 4.398, 10.816], [10.349, 5.153, 10.771], [8.738, 1.606, 10.293], [2.288, 10.184, 10.597], [2.135, 3.935, 9.127], [5.996, 0.027, 12.386], [8.151, 9.13, 10.697], [2.922, 8.127, 10.243], [10.057, 8.519, 10.76], [7.211, 6.029, 11.101], [7.807, 0.129, 11.392], [4.56, 1.59, 12.066], [1.576, 1.131, 10.909], [11.15, 13.501, 12.815], [0.708, 6.801, 13.376], [1.878, 3.133, 11.122], [9.095, 6.723, 11.131], [1.291, 5.038, 11.492], [2.011, 6.946, 11.625], [7.923, 9.89, 13.331], [1.196, 8.912, 11.937], [3.323, -0.013, 12.578], [-1.074, 8.506, 12.811], [2.951, 2.534, 12.943], [6.344, 2.05, 10.948], [5.753, 2.412, 13.465], [7.975, 1.761, 12.973], [5.448, 10.09, 12.951], [4.747, 5.915, 14.92], [3.625, 5.77, 12.098], [3.28, 7.849, 13.083], [8.709, 9.291, 13.296], [7.191, 9.386, 13.736], [5.552, 8.614, 13.995], [5.508, 7.382, 11.357], [10.145, 4.813, 12.838], [10.074, -0.08, 11.587], [7.062, 2.087, 13.277], [7.186, 6.915, 13.052], [10.856, 3.432, 13.079], [5.925, 5.062, 12.435], [0.086, 7.562, 13.479], [0.142, 5.986, 13.39], [11.533, 13.077, 13.593]], "held_atoms": [0, 1, 2, 3, 4, 5, 6, 7, 8, 9, 10, 11, 12, 13, 14, 15, 16, 17, 18, 19, 20, 21, 22, 23, 24, 25, 26, 27, 28, 29, 30, 31, 32, 33, 34, 35, 36, 37, 38, 39, 40, 41, 42, 43, 44, 45, 46, 47, 48], "kicked_atoms": [68, 105], "direction_of_the_kick": [0, 0, 1], "moves_of_over_0.2_Å_by_the_end_of_the_trial_at_26.85_eV": {"O 51": [-0.17, -0.05, 0.24], "O 52": [0.48, 0.12, -0.52], "O 53": [0.09, 0.24, 0.23], "Hf 57": [-0.19, -0.08, 0.07], "O 58": [0.6, 0.39, 0.52], "O 59": [-0.02, -0.24, -0.33], "Hf 60": [-0.2, 0.31, 0.17], "O 61": [-0.06, 0.22, 0.05], "O 62": [0.03, 0.11, 0.67], "Hf 63": [0.13, -0.47, 0.61], "O 64": [-0.12, 0.03, 0.17], "O 65": [0.16, -0.14, 0.11], "O 66": [0.11, -0.14, 0.28], "Hf 68": [1.21, 1.91, 8.58], "O 69": [-0.19, 0.32, 0.01], "Hf 70": [0.19, 0.1, 0.38], "O 71": [4.12, 2.25, 9.65], "Hf 72": [0.11, -0.19, -0.11], "O 73": [0.16, 0.38, -0.3], "O 74": [-0.66, 0.19, 0.55], "O 75": [-0.3, -0.27, 0.14], "Hf 77": [-0.08, 0.29, 0.09], "Hf 78": [0.14, 0.74, 0.27], "Hf 79": [-0.97, -0.53, 0.13], "Hf 80": [-0.36, 0.27, 0.02], "O 81": [0.14, 0.29, 7.63], "O 82": [-1.66, 0.07, 6.15], "Hf 84": [-0.04, 0.01, -0.7], "O 85": [0.14, 0.27, 0.5], "O 86": [0.37, -0.06, -0.21], "Hf 87": [0.28, -0.01, -0.02], "O 88": [0.22, 1.62, -1.7], "F 89": [0.99, -0.02, 0.31], "F 90": [-0.99, 0.59, -0.69], "F 91": [0.33, 1.22, -0.38], "F 92": [-0.37, 0.35, -0.22], "F 94": [-0.72, 0.59, 0.12], "F 95": [-2.85, 0.06, 3.23], "H 96": [-0.4, 0.93, 0.97], "F 97": [0.27, -0.87, 0.28], "F 98": [0.58, 0.44, -0.45], "F 99": [-0.03, -1.33, 0.59], "H 100": [4.48, 5.34, 7.63], "H 101": [1.82, 1.99, -1.66], "F 102": [-0.4, -0.78, 1.11], "F 103": [0.27, 1.09, 0.6], "F 105": [1.4, 3.32, 5.16], "H 106": [-2.16, 0.51, 2.47], "F 107": [-0.07, 0.08, 0.47], "H 108": [-1.71, 0.09, 5.79], "F 109": [0.25, 0.28, -0.07], "H 110": [-0.31, -1.1, -0.09], "H 111": [0.92, -0.07, 0.46], "H 112": [-2.46, -0.2, 4.89]}}, "run_times": ["r²SCAN relaxation in VASP (113 atoms): 659 s on 32 vCPUs (AMD EPYC).", "single point in VASP (r²SCAN), 7 runs (105 to 113 atoms): 111 to 1,021 s each on 32 vCPUs (AMD EPYC, Intel Xeon).", "single points of a free atom or molecule in VASP, in several spin states (r²SCAN), 4 runs (2 to 8 atoms): 132 to 298 s each on 16 vCPUs (AMD EPYC).", "a leg of a r²SCAN trajectory in VASP, 27 runs (113 atoms): 698 to 4,917 s each on 32 vCPUs (AMD EPYC, Intel Xeon).", "single points in VASP (r²SCAN, r²SCAN+rVV10, PBEsol, RPBE), 2 runs (111 to 113 atoms): 171 to 564 s each on 32 vCPUs (AMD EPYC).", "single points of a free atom or molecule in VASP, in several spin states (r²SCAN, r²SCAN+rVV10, PBEsol, RPBE) (2 atoms): 374 s on 16 vCPUs (AMD EPYC).", "r²SCAN single point in VASP, with Bader's charges by critic2 (113 atoms): 109 s on 32 vCPUs (AMD EPYC).", "single points in VASP (r²SCAN, HSE06), 2 runs (111 to 113 atoms): 781 to 2,969 s each on 32 vCPUs (AMD EPYC, Intel Xeon).", "single points of a free atom or molecule in VASP, in several spin states (r²SCAN, HSE06) (2 atoms): 220 s on 16 vCPUs (AMD EPYC)."]}